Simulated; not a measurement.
{"formula": "ScZr2Bi", "space_group": "Cmcm", "property": "electric field gradients and quadrupole couplings", "method": {"name": "r²SCAN", "program": "dft", "known_error": "In our tests on 74 crystals, 83 quadrupole couplings of various elements lay typically 10% from the measured ones, and within 25% four times in five, though small ones can be far off."}, "notes": ["The gradients are for atoms at rest. Vzz is the tensor's principal value of largest size. A coupling is the size of eQVzz/h, for the isotope's tabulated quadrupole moment Q (Stone, IAEA, INDC(NDS)-0833, 2021, and for Bi arXiv:2503.19488). A site's number counts its element's sites in the structure's order. The gradients are calculated with harder PAW data than usual, which can change the gradients at elements other than Bi by about a tenth.", "Spin–orbit coupling is left out, which can move the gradients at and beside Bi. In our tests it moved some heavy elements' by next to nothing, and Bi's in Bi₂Se₃ by over half."], "caution": "Some of these results are doubtful; see the notes after them.", "structure": {"cell": {"a": 4.31, "b": 20.961, "c": 4.32}, "sites": [["Sc", "4c", 0, 0.1894, 0.25], ["Zr", "4c", 0, 0.5547, 0.25], ["Zr", "4c", 0, 0.9445, 0.25], ["Bi", "4c", 0, 0.3314, 0.25]], "relaxed_in": "r²SCAN", "starting_structure": "a calculated one from the Alexandria database"}, "values": {"sites": {"Sc": {"Vzz_1e21_V_per_m2": -3.03, "asymmetry": 0.04, "isotope": "45Sc", "quadrupole_coupling_size_MHz": 16.1, "highest_NQR_line_MHz": 3.45}, "Zr1": {"Vzz_1e21_V_per_m2": -2.27, "asymmetry": 1.0, "isotope": "91Zr", "quadrupole_coupling_size_MHz": 9.66, "highest_NQR_line_MHz": 2.56}, "Zr2": {"Vzz_1e21_V_per_m2": 1.81, "asymmetry": 0.28, "isotope": "91Zr", "quadrupole_coupling_size_MHz": 7.72, "highest_NQR_line_MHz": 2.28}, "Bi": {"Vzz_1e21_V_per_m2": 0.58, "asymmetry": 0.5, "Vzz_axis": "along a", "isotope": "209Bi", "quadrupole_coupling_size_MHz": 5.92, "highest_NQR_line_MHz": 0.966}}}, "ground_state": {"method": "r²SCAN", "program": "dft", "energy_above_hull_meV_per_atom": 0, "magnetic_order": "none"}, "notes_on_the_results": {"notes": ["By Löwdin's projections, Bi's p orbital along the axis of Vzz holds 1.34 electrons, and the two across it 1.34 each on average. These counts move charge from anions to cations, so they compare only between sites with like neighbours, and to about 0.03 electron. In our tests an imbalance of under 0.2 electron followed the gradient poorly.", "At Sc, Zr1 and Zr2, a coarser mesh of k-points may change the gradient by up to a quarter, or by 0.04 × 10²¹ V/m² where it is small.", "Where the asymmetry is near 1, Vzz's sign and axis say little."]}, "run_times": {"this_property": ["r²SCAN single point with electric field gradients, 2 runs (8 atoms, 800 eV cutoff): 36 s (900 k-points) and 60 s (2,160 k-points) on 16 vCPUs (AMD EPYC).", "r²SCAN single point (8 atoms, 480 k-points): 32 s on 4 vCPUs (AMD EPYC).", "Together these used 28 vCPU-minutes."]}}